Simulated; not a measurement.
{"formula": "HfMnSi", "space_group": "Pnma", "property": "surface energy and work function", "of": {"face": "(0 0 1)", "termination": "Mn, with Si at 0.51 Å beneath it as cut"}, "method": {"name": "r²SCAN on a slab", "program": "dft", "known_error": "In our r²SCAN tests on four faces of Fe and Ni, work functions were 0.25 to 1.0 eV too low, and Fe's mean surface energy matched measurement; other magnets' are untested."}, "notes": ["The slab was started in the crystal's magnetic order, and no other was tried at the face.", "The surface stress is rough: in our test on one face of a metal, it went from 0.8 to 1.9 N/m with the mesh and the thickness.", "The moments are sizes, for each element's outermost atoms, however deep those lie. Each is within a sphere whose radius is about 0.4 of its atom's shortest bond, so a change in that bond at the face changes the value by that alone.", "The slab is bare and stoichiometric. A learned potential (PET-OMat) chose its cut and starting positions, from which r²SCAN relaxed it. A reconstruction may have been missed, and no other thickness was tried.", "The values leave out spin–orbit coupling.", "The remaining notes are on the crystal's structure and ground state.", "r²SCAN can give a metal moments that are too large, or that the real one lacks, and can choose the wrong order.", "r²SCAN's large moments on Mn made several metals' volumes over 5% too large in our tests."], "caution": "The crystal's structure or ground state is in some doubt; see the notes after the results.", "values": {"surface_energy_J_per_m2": 2.32, "work_function_eV": 4.14, "tensile_surface_stress_averaged_over_directions_N_per_m": 1.0, "outer_atoms_move_out_from_slab_middle_A": {"Mn": 0.04}, "moment_within_spheres_of_topmost_atoms_μB": {"Mn": 4.07}, "their_moment_within_spheres_in_the_crystal_μB": {"Mn": 3.05}}, "structure": {"cell": {"a": 6.454, "b": 3.815, "c": 7.617}, "sites": [["Hf", "4c", 0.0244, 0.25, 0.1767], ["Mn", "4c", 0.1464, 0.25, 0.5607], ["Si", "4c", 0.2705, 0.25, 0.8728]], "relaxed_in": "r²SCAN", "starting_structure": "a calculated one from the Materials Project", "slab": {"atoms": 24, "thickness_A": 15.2, "surface_cell": {"a": 3.82, "b": 6.45, "gamma": 90.0}}}, "ground_state": {"method": "r²SCAN", "program": "dft", "energy_above_hull_meV_per_atom": 0, "magnetic_order": "antiferromagnetic"}, "notes_on_the_results": {"notes": ["The cut breaks 16.2 Hf–Mn (3.03 to 3.04 Å), 16.2 Mn–Si (2.44 Å), 8.1 Hf–Hf (3.31 Å), 8.1 Hf–Si (2.81 Å) and 8.1 Mn–Mn (2.84 Å) bonds per nm², for the two new faces together.", "Another cut of this face gives 2.51 J/m².", "The remaining notes are on the crystal's structure and ground state.", "Against the structure on which the magnetic orders were first compared, the lowest one's relaxation strains the crystal by up to 2.1% and shifts atoms by up to 0.08 Å."]}, "run_times": {"this_property": ["The learned potential PET-OMat, first guess at the structure, which DFT may not use (12 atoms): 10 s on 4 vCPUs (Intel Xeon).", "The learned potential PET-OMat, screening and relaxations of candidate slabs, 4 runs (at most 96 atoms): from 31 s (1 face) to 4.0 min (13 faces) on 16 vCPUs, summing to 6.0 min.", "r²SCAN relaxation in a fixed cell, 5 runs (spin-polarised, cell with vacuum): from 2.0 min (24 atoms, 60 k-points, 6 steps) to 38 min (48 atoms, 30 k-points, 8 steps) on 16 vCPUs (AMD EPYC), summing to 52 min.", "r²SCAN single point, 8 runs (spin-polarised): from 56 s (12 atoms, 1,215 k-points) to 5.8 min (48 atoms, 60 k-points, cell with vacuum) on 16 vCPUs (AMD EPYC), summing to 20 min.", "r²SCAN single point (12 atoms, 1,260 k-points, spin-polarised): 68 s on 16 vCPUs (AMD EPYC).", "Together these used 21 vCPU-hours.", "These runs were for 5 cuts of its faces together."]}}